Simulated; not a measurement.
{"formula": "C15H17Cl2NO", "space_group": "Cc", "property": "orbital make-up of the electronic states", "method": {"name": "r²SCAN+rVV10, with Löwdin's projections of the states", "program": "our DFT code", "known_error": "In our tests on 61 crystals, our DFT code and VASP agreed within 0.05 eV on a centre and 1 point on a share nine times in ten, but another choice of orbitals often changes a share by 10 to 60% of itself, and typically moves a centre by 0.1 eV, or by 0.3 for an early metal's d and 0.7 for a metal's p."}, "notes": ["Our DFT code projects the states on free atoms' orbitals, made orthogonal by Löwdin's method, and our own script averages over energy, so counts and shares are approximate.", "A shell's centre is the mean energy of the middle 80% of its filled states, over all its element's atoms, and its marks are the means around their 10% and 90% points. Its count includes its share of the bonds, so a formally empty shell has one too.", "Energies are from the valence-band top, and states are counted down to −12 eV. A shell may have gaps between its marks, so its centre is a mean and needn't be a level. Weight in a distant band can pull a mark far out, and the centre too.", "The shares of the highest filled and the lowest empty state are means over any states that are degenerate with them. Those within 0.3 eV can differ, since a flatter band nearby can outweigh that state.", "The rest of the states lies in shells that aren't named, such as most elements' outer s, or in no orbital, as between the atoms.", "The remaining notes are on the crystal's structure and ground state.", "In a crystal of molecules, the gap in r²SCAN+rVV10 was typically 35 to 45% narrower than by G₀W₀ in our tests."], "caution": "Some of these results are doubtful; see the notes after them.", "structure": {"cell": {"a": 15.398, "b": 13.249, "c": 6.534, "beta": 92}, "sites": [["C", "4a", 0, 0.0715, 0], ["C", "4a", -0.0007, 0.3663, 0.4708], ["C", "4a", 0.0551, 0.1901, 0.2544], ["C", "4a", 0.0672, 0.13, 0.0826], ["C", "4a", 0.0957, 0.354, 0.438], ["C", "4a", 0.1263, 0.2568, 0.3393], ["C", "4a", 0.1368, 0.3579, 0.2334], ["C", "4a", 0.1867, 0.1594, 0.6218], ["C", "4a", 0.2542, 0.1506, 0.2979], ["C", "4a", 0.2727, 0.1279, 0.7231], ["C", "4a", 0.3391, 0.1225, 0.4077], ["C", "4a", 0.4064, 0.3664, 0.7595], ["C", "4a", 0.4193, 0.4264, 0.5888], ["C", "4a", 0.4605, 0.2371, 0.0204], ["C", "4a", 0.4738, 0.3079, 0.8445], ["H", "4a", 0.0103, 0.0255, 0.866], ["H", "4a", 0.1293, 0.1306, 0.0099], ["H", "4a", 0.1392, 0.3812, 0.5601], ["H", "4a", 0.1454, 0.0921, 0.5941], ["H", "4a", 0.1525, 0.2103, 0.7235], ["H", "4a", 0.2201, 0.0804, 0.2534], ["H", "4a", 0.2629, 0.0823, 0.8597], ["H", "4a", 0.2667, 0.1934, 0.159], ["H", "4a", 0.3099, 0.1958, 0.7659], ["H", "4a", 0.3431, 0.3646, 0.8275], ["H", "4a", 0.3767, 0.0723, 0.3124], ["H", "4a", 0.3661, 0.4709, 0.524], ["H", "4a", 0.3769, 0.1907, 0.446], ["H", "4a", 0.3913, 0.2311, 0.0496], ["H", "4a", 0.4659, 0.1026, 0.8342], ["H", "4a", 0.4918, 0.2665, 0.1616], ["H", "4a", 0.4901, 0.08, 0.0949], ["O", "4a", 0.3226, 0.0677, 0.5903], ["N", "4a", 0.2034, 0.2132, 0.4324], ["Cl", "4a", 0.0732, 0.3838, 0.0096], ["Cl", "4a", 0.241, 0.4115, 0.2196]], "relaxed_in": "r²SCAN+rVV10", "starting_structure": "a measured one from the Crystallography Open Database"}, "values": {"filled_shells": {"C 2p": {"electrons_per_atom": 2.8, "centre_eV": -5.11, "lower_mark_eV": -9.3, "upper_mark_eV": -1.5}, "H 1s": {"electrons_per_atom": 0.7, "centre_eV": -5.6, "lower_mark_eV": -10.1, "upper_mark_eV": -2.4}, "O 2p": {"electrons_per_atom": 4.5, "centre_eV": -3.91, "lower_mark_eV": -8.8, "upper_mark_eV": -1.0}, "N 2p": {"electrons_per_atom": 3.5, "centre_eV": -4.16, "lower_mark_eV": -10.1, "upper_mark_eV": -0.1}, "Cl 3p": {"electrons_per_atom": 5.1, "centre_eV": -3.45, "lower_mark_eV": -7.3, "upper_mark_eV": -1.8}}, "shares_within_0.3_eV_of_the_valence_band_top_percent": {"N 2p": 53, "C 2p": 20, "H 1s": 14, "O 2p": 4, "Cl 3p": 2, "the rest": 7}, "shares_within_0.3_eV_of_the_conduction_band_bottom_percent": {"C 2p": 72, "Cl 3p": 8, "H 1s": 3, "N 2p": 2, "the rest": 16}, "shares_of_the_highest_filled_state_percent": {"N 2p": 54, "C 2p": 17, "H 1s": 13, "O 2p": 5, "Cl 3p": 3, "the rest": 7}, "shares_of_the_lowest_empty_state_percent": {"C 2p": 70, "Cl 3p": 8, "H 1s": 3, "N 2p": 2, "the rest": 16}}, "ground_state": {"method": "r²SCAN+rVV10", "program": "our DFT code", "energy_above_hull_meV_per_atom": 247, "magnetic_order": "none"}, "notes_on_the_results": {"notes": ["What a shell has below the lowest energy that is counted, as in the 2s bands of N, O and F, is left out, so its count can be short. That limit may run through a band here, so the marks and centres of H 1s and N 2p may depend on it.", "The remaining notes are on the crystal's structure and ground state.", "Its volume ends 5% smaller than in the measured structure from which it began. The calculation leaves out thermal and zero-point expansion."]}, "run_times": {"this_property": ["Our DFT code, r²SCAN+rVV10 single point with density of states (72 atoms, 36 k-points, 324-point k-mesh for the density of states): 9.4 min on 16 vCPUs (Intel Xeon)."]}}